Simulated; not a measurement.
{"material": "amorphous Al₂Mg₂O₅ on monolayer MoTe₂", "family": "amorphous insulators on monolayer channels", "design": {"channel": "MoTe2", "host": "Al", "guest": "Mg", "share": 0.5, "nitrogen": 0}, "what": "one periodic stack of amorphous Al₂Mg₂O₅ and monolayer MoTe₂, with two interfaces", "formula": "Al38Mg38Mo12H8O99Te24", "method": "A stack is periodic, with one perfect trigonal prismatic sheet of 12 formula units between the two faces of a film of the insulator. The film was melted and quenched alone by the learned potential PET-MAD, with every mass set to 25 u, and four hydrogens on each face, which extra anions balance (two H₂O in an oxide). Restraints kept it within 21 Å, the anions apart, and each hydrogen on an anion near its face. That potential, with D3's dispersion, laid the sheet on the film and set the stack's height. Then r²SCAN+rVV10 relaxed its atoms for up to about eight steps at Γ, and r²SCAN at one other k-point lined up the sheet and the film's middle by the potentials at their atoms. The insulator's edges are medians over 6 cells of the glass alone, which PET-MAD quenched and r²SCAN relaxed. They are from PBE0 with 1/ε∞ of exact exchange, in one snapshot of PET-MAD's zero-point and 300 K vibrations. The sheet is cut from the 2H crystal, as r²SCAN+rVV10 relaxes that. Its edges are the free sheet's in HSE06, each moved as spin–orbit coupling moves r²SCAN's. The code is our DFT code, but for the crystal, the spin–orbit shifts and the glass's ε∞, which are VASP's.", "check_against_measurements": {"summary": "This method failed its check, against 20 barriers for holes by photoemission on MoS₂ and WS₂ of one or more layers. A change of insulator was 1.31 eV off (root mean square), where 0.5 was allowed and predicting no change gives 1.28. The values were 1.0 eV off, and the worst, one each of TiO₂ and ZnO, 2.5 eV. Three changes of channel on silica were 0.95 eV off, against 0.57. Six conduction edges by internal photoemission were from 0.4 eV too low to 1.4 eV too high. These figures are from before hydrogen was tethered to the anions in the melt. The channel's gap, which the barrier for electrons subtracts, is unchecked, as are the density, the permittivity and the bonds.", "properties": {}}, "caveats": ["The barriers rest on the dipoles of the film's faces, which the potential and the assumed amount of hydrogen set, and the standard errors leave that out. The potential feels no long-range field, and nothing keeps a film unpolarised. So a stack's barriers are for the film's middle, between faces whose own can differ by 2 eV. An insulator that is grown on a sheet may meet it quite differently, and its screening of the sheet's gap isn't included.", "A stack has a gap if r²SCAN gives it over 0.3 eV at its one k-point. The others are averaged in, and the mean is unsound if they are the majority.", "By our own rule, a cell is partly crystallised if its cations' strongest Bragg peak is over half a perfect crystal's. Glassy ones have 0.15 to 0.4 of it, and some lie between.", "The hybrid's gaps of these glasses can miss those of real films by about 2 eV either way. Silica's is 9.9 eV against a measured 8.9 (Afanas'ev and Stesmans, 2000).", "The quick quench leaves defects in some films, such as molecules of water, or silicon with under four anions."], "this_stack": {"electron_barrier_ev": 2.485, "hole_barrier_ev": 2.735, "r2scan_gap_at_one_k_point_ev": 1.497}, "mean_of_all_stacks": {"electron_barrier_ev": 2.152, "hole_barrier_ev": 3.067, "percent_with_a_gap": 100.0}, "partly_crystallised": false, "strongest_bragg_peak_of_the_cations": 0.149, "closest_pair_across_without_hydrogen": {"atoms": "Te–O", "angstrom": 3.01}, "hydrogens_on_no_anion": 0, "oxygens_with_two_or_more_hydrogens": 0, "quench_ps": 14.4, "structure_from_learned_potential": {"lattice_angstrom": [[12.271, 0.0, 0.0], [-6.135, 10.627, 0.0], [0.0, 0.0, 25.86]], "sites_fractional": [["Mo", 0.1768, 0.6932, 0.0655], ["Te", 0.8419, 0.3579, 0.9959], ["Te", 0.8431, 0.3578, 0.1353], ["Mo", 0.3407, 0.0235, 0.0662], ["Te", 0.0095, 0.6896, 0.996], ["Te", 0.0096, 0.6924, 0.1348], ["Mo", 0.1751, 0.1912, 0.0642], ["Te", 0.8432, 0.8576, 0.994], ["Te", 0.8425, 0.8587, 0.1311], ["Mo", 0.3433, 0.5265, 0.0647], ["Te", 0.0093, 0.1924, 0.9945], ["Te", 0.0071, 0.1891, 0.1333], ["Mo", 0.5092, 0.8598, 0.064], ["Te", 0.1755, 0.5257, 0.996], ["Te", 0.1752, 0.5249, 0.1339], ["Mo", 0.5089, 0.3612, 0.0665], ["Te", 0.176, 0.0233, 0.9953], ["Te", 0.1736, 0.0247, 0.1345], ["Mo", 0.675, 0.6911, 0.0635], ["Te", 0.3436, 0.3604, 0.9959], ["Te", 0.3393, 0.3579, 0.1343], ["Mo", 0.8411, 0.0251, 0.0629], ["Te", 0.5083, 0.6922, 0.9943], ["Te", 0.5105, 0.6942, 0.133], ["Mo", 0.6769, 0.1918, 0.0657], ["Te", 0.341, 0.859, 0.9953], ["Te", 0.3439, 0.8579, 0.1352], ["Mo", 0.8429, 0.5246, 0.0659], ["Te", 0.508, 0.1934, 0.9989], ["Te", 0.5091, 0.1923, 0.1351], ["Mo", 0.0097, 0.8574, 0.0642], ["Te", 0.6762, 0.5225, 0.996], ["Te", 0.6772, 0.5278, 0.1349], ["Mo", 0.0084, 0.3576, 0.0649], ["Te", 0.6741, 0.0267, 0.9943], ["Te", 0.6764, 0.0238, 0.1341], ["O", 0.4062, 0.5582, 0.7407], ["O", 0.3944, 0.978, 0.5462], ["O", 0.8241, 0.8743, 0.2455], ["Mg", 0.3844, 0.8991, 0.4802], ["O", 0.7548, 0.4614, 0.4896], ["Mg", 0.2347, 0.5931, 0.6633], ["O", 0.8489, 0.3576, 0.7283], ["O", 0.2015, 0.9132, 0.3648], ["O", 0.6744, 0.2476, 0.2743], ["O", 0.5546, 0.9597, 0.4555], ["O", 0.0076, 0.6942, 0.4373], ["O", 0.2884, 0.8494, 0.2882], ["Al", 0.6752, 0.9391, 0.7867], ["Al", 0.1357, 0.7921, 0.3177], ["Mg", 0.5785, 0.3488, 0.4662], ["O", 0.9353, 0.446, 0.4161], ["O", 0.6981, 0.8509, 0.8362], ["O", 0.7345, 0.668, 0.3001], ["O", 0.6807, 0.5872, 0.4049], ["Al", 0.1396, 0.4969, 0.7862], ["O", 0.7359, 0.6445, 0.8673], ["O", 0.1855, 0.8587, 0.7569], ["O", 0.5424, 0.4137, 0.3216], ["O", 0.0188, 0.9617, 0.4429], ["Mg", 0.0484, 0.9079, 0.6168], ["Mg", 0.4297, 0.3819, 0.8625], ["Mg", 0.6395, 0.7362, 0.2553], ["Mg", 0.8942, 0.639, 0.6495], ["Al", 0.3412, 0.4316, 0.6932], ["O", 0.1004, 0.0428, 0.6731], ["O", 0.2626, 0.4689, 0.5135], ["Mg", 0.6302, 0.9505, 0.3172], ["O", 0.5887, 0.681, 0.6567], ["O", 0.4939, 0.2276, 0.5236], ["Al", 0.1181, 0.1451, 0.5499], ["O", 0.4657, 0.015, 0.7209], ["O", 0.3857, 0.1244, 0.3404], ["Mg", 0.2606, 0.5371, 0.3717], ["O", 0.3343, 0.5145, 0.6358], ["Al", 0.7942, 0.6575, 0.7504], ["Al", 0.5331, 0.5718, 0.4235], ["O", 0.477, 0.5642, 0.8488], ["Al", 0.6683, 0.7171, 0.5191], ["O", 0.0959, 0.7856, 0.8678], ["O", 0.3132, 0.7362, 0.5145], ["Al", 0.2166, 0.583, 0.4949], ["O", 0.3748, 0.3225, 0.7922], ["O", 0.31, 0.1042, 0.7282], ["Al", 0.4726, 0.2932, 0.5828], ["O", 0.5398, 0.8126, 0.271], ["O", 0.4136, 0.3982, 0.5674], ["O", 0.6238, 0.3728, 0.6078], ["O", 0.1352, 0.4812, 0.7204], ["O", 0.1961, 0.396, 0.812], ["O", 0.198, 0.9102, 0.6452], ["Al", 0.3759, 0.978, 0.3304], ["O", 0.6756, 0.0602, 0.6897], ["Mg", 0.8668, 0.9626, 0.401], ["Al", 0.0941, 0.1834, 0.6668], ["Mg", 0.6648, 0.1906, 0.7323], ["Mg", 0.3364, 0.8205, 0.5837], ["Al", 0.6337, 0.6878, 0.8348], ["Al", 0.6624, 0.9472, 0.5968], ["O", 0.4294, 0.1174, 0.8111], ["O", 0.9931, 0.7533, 0.286], ["O", 0.1364, 0.2361, 0.603], ["Al", 0.2625, 0.0678, 0.662], ["O", 0.2303, 0.2208, 0.4985], ["O", 0.6889, 0.9101, 0.3791], ["O", 0.472, 0.4276, 0.6694], ["O", 0.3238, 0.199, 0.8914], ["Al", 0.7327, 0.7768, 0.6211], ["O", 0.2855, 0.6301, 0.8096], ["Mg", 0.1923, 0.4108, 0.5859], ["O", 0.2108, 0.2898, 0.7085], ["Al", 0.2787, 0.0764, 0.3925], ["O", 0.7801, 0.9393, 0.472], ["O", 0.7064, 0.0815, 0.5605], ["Al", 0.5594, 0.6821, 0.7219], ["Al", 0.4571, 0.1811, 0.8785], ["Mg", 0.885, 0.4082, 0.4923], ["Mg", 0.1055, 0.2012, 0.3477], ["O", 0.8122, 0.2321, 0.4626], ["O", 0.5717, 0.7064, 0.4642], ["O", 0.4252, 0.5525, 0.3752], ["O", 0.0653, 0.437, 0.6193], ["O", 0.2094, 0.1688, 0.3955], ["Al", 0.5009, 0.0188, 0.8367], ["Mg", 0.3875, 0.7666, 0.7655], ["O", 0.8011, 0.0924, 0.2823], ["O", 0.8707, 0.541, 0.8916], ["O", 0.6224, 0.2758, 0.4046], ["Mg", 0.3074, 0.07, 0.5299], ["Mg", 0.1871, 0.2404, 0.7825], ["Mg", 0.4391, 0.4882, 0.3095], ["O", 0.9994, 0.6348, 0.7041], ["O", 0.1004, 0.9946, 0.5516], ["O", 0.8772, 0.7818, 0.6232], ["O", 0.508, 0.8858, 0.6201], ["O", 0.3398, 0.7683, 0.6962], ["Mg", 0.7234, 0.4567, 0.8495], ["Mg", 0.8276, 0.6274, 0.454], ["Al", 0.9248, 0.515, 0.7508], ["O", 0.3438, 0.1597, 0.6093], ["Al", 0.493, 0.5309, 0.6152], ["Al", 0.0603, 0.6012, 0.4083], ["O", 0.0528, 0.1368, 0.2762], ["O", 0.6376, 0.0523, 0.8054], ["Mg", 0.6219, 0.4131, 0.6807], ["O", 0.8178, 0.9971, 0.7549], ["O", 0.1105, 0.3664, 0.3508], ["O", 0.0836, 0.6405, 0.342], ["O", 0.4976, 0.0712, 0.8978], ["Mg", 0.9808, 0.3558, 0.6841], ["Mg", 0.6421, 0.1116, 0.4094], ["Al", 0.1128, 0.4307, 0.2887], ["O", 0.1948, 0.5929, 0.4271], ["O", 0.9553, 0.1831, 0.681], ["Al", 0.6869, 0.5396, 0.3413], ["Al", 0.6311, 0.8727, 0.4424], ["Al", 0.4343, 0.2344, 0.7633], ["Al", 0.0466, 0.5532, 0.5862], ["Al", 0.8115, 0.048, 0.6924], ["O", 0.581, 0.2941, 0.7365], ["O", 0.631, 0.6057, 0.572], ["Al", 0.7836, 0.3674, 0.3883], ["O", 0.1582, 0.3574, 0.2412], ["O", 0.5589, 0.8245, 0.742], ["O", 0.6821, 0.83, 0.5638], ["O", 0.3711, 0.8838, 0.8118], ["Al", 0.8151, 0.2426, 0.2918], ["Al", 0.3507, 0.5271, 0.8064], ["Mg", 0.108, 0.8712, 0.4382], ["O", 0.768, 0.9337, 0.6441], ["Mg", 0.5543, 0.2639, 0.3311], ["O", 0.9148, 0.8001, 0.779], ["O", 0.9526, 0.3959, 0.2778], ["Mg", 0.8999, 0.9453, 0.804], ["O", 0.9046, 0.5528, 0.5893], ["Al", 0.3459, 0.3857, 0.5055], ["Mg", 0.7401, 0.5137, 0.5618], ["Mg", 0.9254, 0.6887, 0.8425], ["Mg", 0.3641, 0.7421, 0.2725], ["O", 0.5248, 0.0123, 0.347], ["O", 0.8138, 0.7357, 0.5032], ["O", 0.253, 0.5755, 0.2965], ["O", 0.9218, 0.9372, 0.3327], ["Mg", 0.0882, 0.9475, 0.7495], ["Al", 0.8813, 0.8043, 0.2929], ["O", 0.7916, 0.4794, 0.3423], ["O", 0.7964, 0.2417, 0.359], ["O", 0.0597, 0.5152, 0.5202], ["O", 0.7496, 0.5846, 0.6917], ["Mg", 0.184, 0.7446, 0.8162], ["Al", 0.0934, 0.1303, 0.4486], ["O", 0.5618, 0.3412, 0.8726], ["Al", 0.3412, 0.9843, 0.7612], ["O", 0.1795, 0.6834, 0.6149], ["O", 0.4717, 0.435, 0.4624], ["O", 0.8186, 0.5499, 0.7886], ["Mg", 0.1735, 0.7697, 0.6864], ["O", 0.2876, 0.0073, 0.453], ["O", 0.9935, 0.1197, 0.5099], ["O", 0.9882, 0.1508, 0.4065], ["Mg", 0.8231, 0.1046, 0.5035], ["Mg", 0.9474, 0.2835, 0.4042], ["Mg", 0.9368, 0.5508, 0.297], ["Mg", 0.9198, 0.9198, 0.5067], ["O", 0.6549, 0.6632, 0.7685], ["Al", 0.5071, 0.9201, 0.6859], ["O", 0.4956, 0.5613, 0.242], ["O", 0.0779, 0.0644, 0.7984], ["Al", 0.8932, 0.0182, 0.2798], ["Mg", 0.5671, 0.1127, 0.5463], ["O", 0.0414, 0.5576, 0.8023], ["H", 0.5232, 0.5091, 0.2253], ["H", 0.0897, 0.2094, 0.2524], ["H", 0.6518, 0.2463, 0.2385], ["H", 0.2334, 0.4121, 0.2222], ["H", 0.9346, 0.5181, 0.8938], ["H", 0.1352, 0.8708, 0.8798], ["H", 0.7319, 0.6405, 0.9047], ["H", 0.2428, 0.1414, 0.8766]]}, "structure_after_r2scan": {"lattice_angstrom": [[12.271, 0.0, 0.0], [-6.135, 10.627, 0.0], [0.0, 0.0, 25.86]], "sites_fractional": [["Mo", 0.1365, 0.6985, 0.062], ["Te", 0.8025, 0.3618, 0.993], ["Te", 0.8047, 0.3645, 0.1326], ["Mo", 0.2996, 0.0292, 0.0631], ["Te", 0.9693, 0.6989, 0.993], ["Te", 0.9698, 0.6978, 0.1321], ["Mo", 0.1365, 0.1968, 0.062], ["Te", 0.8031, 0.8649, 0.992], ["Te", 0.7987, 0.8632, 0.1298], ["Mo", 0.3017, 0.5325, 0.0614], ["Te", 0.9702, 0.1983, 0.9926], ["Te", 0.9688, 0.1961, 0.1316], ["Mo", 0.4705, 0.8678, 0.0613], ["Te", 0.1347, 0.5318, 0.9919], ["Te", 0.1368, 0.533, 0.1318], ["Mo", 0.4706, 0.3667, 0.0627], ["Te", 0.1344, 0.0291, 0.9927], ["Te", 0.134, 0.0307, 0.133], ["Mo", 0.6341, 0.6972, 0.0608], ["Te", 0.3037, 0.3659, 0.9926], ["Te", 0.3036, 0.3659, 0.1305], ["Mo", 0.8016, 0.0313, 0.0616], ["Te", 0.4683, 0.6996, 0.9915], ["Te", 0.4683, 0.6996, 0.1303], ["Mo", 0.6381, 0.1963, 0.0634], ["Te", 0.3021, 0.8658, 0.992], ["Te", 0.3032, 0.864, 0.1319], ["Mo", 0.8046, 0.5302, 0.0622], ["Te", 0.4703, 0.1979, 0.9967], ["Te", 0.4693, 0.1978, 0.1322], ["Mo", 0.9687, 0.8647, 0.0628], ["Te", 0.6376, 0.5304, 0.993], ["Te", 0.6393, 0.5331, 0.1306], ["Mo", 0.9707, 0.365, 0.0626], ["Te", 0.6378, 0.0331, 0.9916], ["Te", 0.6366, 0.0297, 0.1327], ["O", 0.4132, 0.5568, 0.7415], ["O", 0.3997, 0.9713, 0.5458], ["O", 0.8428, 0.8785, 0.2446], ["Mg", 0.3828, 0.8922, 0.4796], ["O", 0.7618, 0.4619, 0.489], ["Mg", 0.243, 0.59, 0.6645], ["O", 0.8563, 0.3548, 0.729], ["O", 0.2113, 0.9107, 0.3644], ["O", 0.678, 0.2442, 0.2763], ["O", 0.5647, 0.9703, 0.4642], ["O", 0.0143, 0.6933, 0.4357], ["O", 0.2972, 0.8445, 0.2882], ["Al", 0.6834, 0.9371, 0.7894], ["Al", 0.145, 0.7879, 0.3177], ["Mg", 0.5857, 0.3467, 0.4662], ["O", 0.9398, 0.4448, 0.4163], ["O", 0.7082, 0.8476, 0.8376], ["O", 0.7436, 0.67, 0.2996], ["O", 0.6885, 0.5922, 0.4045], ["Al", 0.1457, 0.4946, 0.7872], ["O", 0.7437, 0.6384, 0.8667], ["O", 0.1937, 0.8568, 0.7579], ["O", 0.5456, 0.4193, 0.3211], ["O", 0.026, 0.9619, 0.4434], ["Mg", 0.0562, 0.9058, 0.6177], ["Mg", 0.4356, 0.3814, 0.8618], ["Mg", 0.6562, 0.7412, 0.2536], ["Mg", 0.9034, 0.6364, 0.6494], ["Al", 0.3498, 0.429, 0.6945], ["O", 0.109, 0.0417, 0.6739], ["O", 0.2697, 0.4644, 0.5136], ["Mg", 0.6393, 0.9529, 0.3186], ["O", 0.5966, 0.6776, 0.6578], ["O", 0.5038, 0.2228, 0.5225], ["Al", 0.1307, 0.1441, 0.5512], ["O", 0.4742, 0.0116, 0.7227], ["O", 0.3927, 0.1223, 0.3398], ["Mg", 0.2671, 0.5352, 0.3719], ["O", 0.3425, 0.5107, 0.6366], ["Al", 0.8013, 0.6556, 0.7501], ["Al", 0.5417, 0.576, 0.4245], ["O", 0.4843, 0.5638, 0.8491], ["Al", 0.6773, 0.7181, 0.5205], ["O", 0.1002, 0.7868, 0.8678], ["O", 0.3228, 0.7311, 0.5139], ["Al", 0.2235, 0.5782, 0.4948], ["O", 0.3825, 0.3211, 0.7917], ["O", 0.3196, 0.1025, 0.728], ["Al", 0.4844, 0.288, 0.5819], ["O", 0.5537, 0.8104, 0.2746], ["O", 0.4239, 0.394, 0.5681], ["O", 0.6332, 0.3756, 0.6079], ["O", 0.1408, 0.4791, 0.7214], ["O", 0.2036, 0.3953, 0.8133], ["O", 0.2048, 0.9078, 0.6464], ["Al", 0.3808, 0.9746, 0.3305], ["O", 0.6839, 0.0569, 0.6911], ["Mg", 0.8751, 0.9695, 0.4038], ["Al", 0.1025, 0.1818, 0.6677], ["Mg", 0.6723, 0.1887, 0.7319], ["Mg", 0.3475, 0.8161, 0.5835], ["Al", 0.6424, 0.6846, 0.8352], ["Al", 0.6736, 0.9469, 0.5994], ["O", 0.4354, 0.1159, 0.8118], ["O", 0.0014, 0.752, 0.288], ["O", 0.1468, 0.2344, 0.6041], ["Al", 0.2714, 0.066, 0.662], ["O", 0.2425, 0.219, 0.4995], ["O", 0.7, 0.9409, 0.3861], ["O", 0.4805, 0.425, 0.6713], ["O", 0.3238, 0.198, 0.8904], ["Al", 0.7402, 0.7734, 0.6224], ["O", 0.2918, 0.6296, 0.81], ["Mg", 0.2002, 0.408, 0.5867], ["O", 0.2176, 0.2884, 0.7097], ["Al", 0.288, 0.0748, 0.3928], ["O", 0.7911, 0.942, 0.4755], ["O", 0.7187, 0.0798, 0.5624], ["Al", 0.5665, 0.6801, 0.7228], ["Al", 0.4577, 0.1792, 0.8791], ["Mg", 0.8906, 0.4071, 0.4933], ["Mg", 0.1174, 0.2047, 0.3496], ["O", 0.8216, 0.2309, 0.4647], ["O", 0.5821, 0.7123, 0.4652], ["O", 0.4352, 0.5597, 0.3761], ["O", 0.0729, 0.4339, 0.6196], ["O", 0.2193, 0.1675, 0.3967], ["Al", 0.5062, 0.0169, 0.8392], ["Mg", 0.3962, 0.7681, 0.7668], ["O", 0.8093, 0.0928, 0.2828], ["O", 0.8788, 0.5305, 0.8894], ["O", 0.6273, 0.2749, 0.4041], ["Mg", 0.3172, 0.0667, 0.5312], ["Mg", 0.1943, 0.2384, 0.7837], ["Mg", 0.4492, 0.5038, 0.308], ["O", 0.0085, 0.6324, 0.7042], ["O", 0.1093, 0.9921, 0.5523], ["O", 0.8851, 0.7786, 0.6231], ["O", 0.5177, 0.8828, 0.6212], ["O", 0.3484, 0.766, 0.6971], ["Mg", 0.7283, 0.4502, 0.8478], ["Mg", 0.8343, 0.6274, 0.4535], ["Al", 0.9327, 0.5128, 0.7508], ["O", 0.3535, 0.1565, 0.609], ["Al", 0.5021, 0.526, 0.6161], ["Al", 0.0663, 0.5982, 0.4083], ["O", 0.0627, 0.1395, 0.2785], ["O", 0.6438, 0.0476, 0.8095], ["Mg", 0.6308, 0.4107, 0.6812], ["O", 0.8266, 0.9981, 0.7575], ["O", 0.117, 0.3669, 0.3504], ["O", 0.0931, 0.6352, 0.3415], ["O", 0.4974, 0.0697, 0.9], ["Mg", 0.9877, 0.3533, 0.6843], ["Mg", 0.6548, 0.103, 0.4077], ["Al", 0.1171, 0.431, 0.2885], ["O", 0.2001, 0.5894, 0.4273], ["O", 0.9631, 0.1805, 0.6818], ["Al", 0.692, 0.5414, 0.3412], ["Al", 0.6411, 0.8818, 0.4484], ["Al", 0.4421, 0.233, 0.7633], ["Al", 0.0554, 0.5507, 0.5865], ["Al", 0.82, 0.0457, 0.6944], ["O", 0.59, 0.2925, 0.7376], ["O", 0.6385, 0.6049, 0.5724], ["Al", 0.7878, 0.3657, 0.3885], ["O", 0.1418, 0.3538, 0.2358], ["O", 0.5678, 0.8226, 0.7441], ["O", 0.6917, 0.8298, 0.5657], ["O", 0.3773, 0.8822, 0.8138], ["Al", 0.8213, 0.2425, 0.2927], ["Al", 0.3574, 0.5273, 0.8071], ["Mg", 0.1133, 0.8701, 0.4377], ["O", 0.7773, 0.93, 0.6468], ["Mg", 0.5578, 0.2681, 0.3315], ["O", 0.922, 0.7981, 0.7784], ["O", 0.9563, 0.3967, 0.279], ["Mg", 0.9088, 0.9433, 0.8056], ["O", 0.9135, 0.5509, 0.5889], ["Al", 0.3566, 0.3844, 0.5066], ["Mg", 0.7489, 0.5145, 0.5615], ["Mg", 0.931, 0.6825, 0.8423], ["Mg", 0.3772, 0.7393, 0.2743], ["O", 0.5255, 0.0026, 0.3493], ["O", 0.8218, 0.7351, 0.5034], ["O", 0.2682, 0.5681, 0.2952], ["O", 0.9207, 0.9351, 0.3348], ["Mg", 0.0961, 0.9452, 0.7499], ["Al", 0.8915, 0.8058, 0.2939], ["O", 0.7947, 0.4783, 0.3429], ["O", 0.8037, 0.2409, 0.36], ["O", 0.0677, 0.5128, 0.5203], ["O", 0.7585, 0.5827, 0.6914], ["Mg", 0.1907, 0.7429, 0.8177], ["Al", 0.1045, 0.1307, 0.4501], ["O", 0.566, 0.339, 0.8729], ["Al", 0.349, 0.9829, 0.7621], ["O", 0.1892, 0.6804, 0.615], ["O", 0.4815, 0.4381, 0.4628], ["O", 0.8259, 0.5477, 0.7876], ["Mg", 0.1827, 0.7678, 0.6868], ["O", 0.2938, 0.0029, 0.4531], ["O", 0.0071, 0.1209, 0.5112], ["O", 0.0013, 0.1556, 0.4085], ["Mg", 0.8395, 0.1092, 0.507], ["Mg", 0.9551, 0.2845, 0.4058], ["Mg", 0.9408, 0.5505, 0.2984], ["Mg", 0.9301, 0.9189, 0.5082], ["O", 0.6624, 0.6606, 0.7688], ["Al", 0.5153, 0.9176, 0.6869], ["O", 0.5098, 0.5698, 0.2391], ["O", 0.0879, 0.0614, 0.8003], ["Al", 0.9032, 0.02, 0.2808], ["Mg", 0.5766, 0.093, 0.5341], ["O", 0.047, 0.5548, 0.8033], ["H", 0.5382, 0.5148, 0.2257], ["H", 0.0924, 0.2127, 0.2548], ["H", 0.6584, 0.247, 0.2405], ["H", 0.2258, 0.3979, 0.222], ["H", 0.9418, 0.5063, 0.8856], ["H", 0.1364, 0.8761, 0.8719], ["H", 0.7357, 0.6304, 0.904], ["H", 0.2444, 0.1428, 0.8735]]}, "definitions": "The barrier for holes is the channel's valence edge less the insulator's, and that for electrons is the insulator's conduction edge less the channel's. By our own rule, the glass's valence edge passes over one filled level for every 20 anions, which in oxides usually puts it 0.2 to 0.7 eV under the highest, and with nitrogen can put it further. Its conduction edge passes over up to as many empty levels that are spread over fewer than ten atoms.", "run_times": ["r²SCAN and HSE06 on the channel in our DFT code, 2 runs (3 to 12 atoms): 17 to 235 s each on 16 vCPUs (AMD EPYC, Intel Xeon).", "melt, quench and vibrations of the glass with PET-MAD, 6 runs (126 atoms): 1,269 to 2,663 s each on 4 vCPUs (AMD EPYC, Intel Xeon).", "r²SCAN relaxation of the glass in our DFT code, 6 runs (126 atoms): 90 to 244 s each on 16 vCPUs (AMD EPYC, Intel Xeon).", "levels of the glass in our DFT code, once with HSE06 and twice with dielectric-dependent PBE0, 6 runs (126 atoms): 185 to 324 s each on 16 vCPUs (AMD EPYC).", "melt and quench of the film with PET-MAD, 16 runs (183 atoms): 3,259 to 4,164 s each on 4 vCPUs (AMD EPYC).", "relaxation of the sheet on the film with PET-MAD and D3, 16 runs (219 atoms): 639 to 955 s each on 4 vCPUs (AMD EPYC).", "r²SCAN+rVV10 relaxation of the stack in our DFT code, 16 runs (219 atoms): 109 to 239 s each on 16 vCPUs (AMD EPYC, Intel Xeon)."]}